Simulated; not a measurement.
{"formula": "KZnBe3F9", "space_group": "P-6c2", "property": "surface energy and band edges", "of": {"face": "(0 0 0 1)", "termination": "half a plane of KZn, with 3 F at 1.14 Å beneath it as cut"}, "method": {"name": "r²SCAN on a slab", "program": "dft"}, "notes": ["The cut leaves half of one plane on each side, and a face that ends in a whole plane can have very different values.", "The cut breaks 16.1 K–F (2.71 to 3.44 Å) and 8.0 Zn–F (2.02 Å) bonds per nm², for the two new faces together.", "The slab is bare and stoichiometric. A learned potential (PET-OMat) chose its cut and starting positions, from which r²SCAN relaxed it.", "The remaining notes are on the crystal's structure and ground state.", "The gap of a halide in r²SCAN is typically 25 to 35% too narrow, by our tests."], "caution": "Some of these results are doubtful; see the notes after them.", "structure": {"cell": {"a": 6.566, "c": 9.635}, "sites": [["K", "2a", 0, 0, 0], ["Zn", "2c", "1/3", "2/3", 0], ["Be", "6k", 0.4475, 0.0555, 0.25], ["F", "6k", 0.4237, 0.2833, 0.25], ["F", "12l", 0.0822, 0.4094, 0.1182]], "relaxed_in": "r²SCAN", "starting_structure": "a measured one from the Crystallography Open Database", "slab": {"atoms": 112, "thickness_A": 19.3, "surface_cell": {"a": 6.57, "b": 11.37, "gamma": 90.0}}}, "values": {"surface_energy_J_per_m2": null, "ionisation_energy_eV": null, "electron_affinity_eV": null}, "ground_state": {"method": "r²SCAN", "program": "dft", "energy_above_hull_meV_per_atom": 0, "magnetic_order": "none"}, "notes_on_the_results": {"notes": ["More than 3.5 Å below the face, neighbouring atoms move 0.6 Å against each other as the slab relaxes, so it may no longer be a piece of this crystal. So its figures are unreliable, and none is given as a value."], "on_the_method": {"known_error": "None applies, since it gives no value."}}, "run_times": {"this_property": ["The learned potential PET-OMat, first guess at the structure, which DFT may not use (28 atoms): 14 s on 4 vCPUs (AMD EPYC).", "The learned potential PET-OMat, screening and relaxations of candidate slabs, 7 runs: from 96 s (at most 128 atoms, 1 face) to 8.6 min (at most 128 atoms, 9 faces) on 16 vCPUs, summing to 31 min.", "r²SCAN single point, 21 runs: from 25 s (56 atoms, 24 k-points) to 33 min (168 atoms, 25 k-points, cell with vacuum) on 16 vCPUs, summing to 83 min.", "r²SCAN single point, 5 runs (28 atoms): from 34 s (48 k-points) to 49 s (56 k-points) on 4 vCPUs (Intel Xeon), summing to 3.5 min.", "r²SCAN relaxation in a fixed cell, 5 runs (cell with vacuum): from 60 s (112 atoms, 4 k-points, 6 steps) to 2.7 min (168 atoms, 4 k-points, 8 steps) on 16 vCPUs, summing to 9.1 min.", "r²SCAN single point with band energies, 2 runs (168 atoms, 6 k-points, bands at 12 k-points, cell with vacuum): 4.2 to 6.0 min each on 16 vCPUs (Intel Xeon).", "r²SCAN single point with band energies, 2 runs (28 atoms, bands at 1 k-point): 12 s (18 k-points) and 16 s (48 k-points) on 4 vCPUs (Intel Xeon).", "HSE06 single point with band energies (28 atoms, 18 k-points, bands at 1 k-point): 26 s on 16 vCPUs (Intel Xeon).", "HSE06 single point, 2 runs (112 atoms, 4 k-points, cell with vacuum): 3.6 to 5.3 min each on 16 vCPUs (Intel Xeon).", "Together these used 38 vCPU-hours.", "These runs were for 9 cuts of its faces together."]}}